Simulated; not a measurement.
{"formula": "MnRhPdSn", "space_group": "I-4m2", "property": "magnetic moments under pressure", "method": {"name": "r²SCAN, from cells of slightly less and more volume with the shape and atoms relaxed, at 0 K", "program": "dft", "known_error": "In our tests of r²SCAN on three strongly magnetic metals, the net moment's fall with pressure was within 12% of the measured one in two of them, but three times too small in YFe₂, and in 29 crystals whose d ln m/d ln V was 1 or more, another meta-GGA found no magnetic order in half, and typically differed by a factor of two in the rest."}, "notes": ["The values leave out spin–orbit coupling.", "The remaining notes are on the crystal's structure and ground state.", "r²SCAN can give a metal moments that are too large, or that the real one lacks, and can choose the wrong order."], "caution": "Some of these results are doubtful; see the notes after them.", "values": {"log_moment_slope_with_log_volume": 0.33, "hydrostatic_bulk_modulus_GPa": 161}, "structure": {"cell": {"a": 4.598, "c": 5.972}, "sites": [["Mn", "2a", 0, 0, 0], ["Rh", "2c", 0, 0.5, 0.25], ["Pd", "2d", 0, 0.5, 0.75], ["Sn", "2b", 0, 0, 0.5]], "relaxed_in": "r²SCAN", "starting_structure": "a calculated one from the Alexandria database"}, "ground_state": {"method": "r²SCAN", "program": "dft", "energy_above_hull_meV_per_atom": 43, "magnetic_order": "antiferromagnetic", "kind_of_order_is_decided_in_this_method": false}, "notes_on_the_results": {"notes": ["With 2% less and more volume (steps of 0.02 in ln V), and the shape and atoms relaxed, in the same magnetic order, the pressure changes by +3.39 and −3.06 GPa, which is a bulk modulus of 161 GPa. Each 1% of volume changes a by 0.34% and c by 0.32%.", "The integral of the spin density's size, which is 1.15 μB per atom, changes by −0.67% when squeezed and by +0.65% when stretched, so d ln m/d ln V is 0.33.", "Its elastic constants didn't settle whether the structure is mechanically stable, and these results are for it with its symmetry kept.", "The remaining notes are on the crystal's structure and ground state.", "The crystal's relaxation began in space group F-43m with 4 atoms in the primitive cell, and didn't keep that symmetry.", "The magnetic order is undecided, since the lowest states are too close to rank with confidence.", "Against the structure on which the magnetic orders were first compared, the lowest one's relaxation strains the crystal by up to 5.7%."]}, "run_times": {"this_property": ["r²SCAN relaxation in a fixed cell, 7 runs (16 atoms, 432 k-points, spin-polarised, 1 step): 56 to 88 s each on 16 vCPUs (Intel Xeon), summing to 7.9 min."]}}